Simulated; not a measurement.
{"material": "amorphous Si₅₉C₃₀H₁₁ at 2.535 g/cm³", "nominal_atomic_percent": {"C": 30.0, "H": 11.0, "Si": 59.0}, "how_its_cells_were_made": "Learned potentials (NEPs) cooled 6 melts of about 109 atoms (starting temperature 3100 to 3700 K) at 7.1 to 120 K/ps, at the stated density. Of several coolings of each, the amorphous one of lowest energy was annealed by the learned potential PET-MAD. The amorphous ones were 3 from NEP89 and 3 from the NEP fitted to PBEsol. VASP, in r²SCAN+rVV10 without spin, then relaxed each glass's atoms at 0 K. Springs hindered gas molecules from forming while it was hot. The density is an input. So fast a quench leaves far more dangling bonds than a real film has, and the composition may really crystallise or unmix.", "cell": "Number 2 of 6. One cell's values scatter about the glass's.", "atoms_in_the_cell": {"C": 33, "H": 12, "Si": 65}, "structure": {"method": "A learned potential's quench, last relaxed in r²SCAN+rVV10 by our DFT code.", "cubic_cell_side_angstrom": 11.353, "positions_angstrom": {"C": [[8.05, 8.98, 9.5], [11.3, 11.22, 5.85], [7.66, 9.39, 10.95], [1.79, 2.14, 5.09], [2.35, 9.26, 5.81], [11.03, 8.76, 4.11], [1.49, 8.12, 1.6], [8.83, 10.82, 4.02], [4.14, 0.5, 5.38], [1.32, 4.2, 7.62], [7.84, 1.15, 9.56], [8.64, 2.31, 5.48], [4.59, 9.46, 3.89], [11.16, 4.38, 4.87], [10.9, 10.63, 1.47], [10.5, 6.12, 2.47], [1.73, 10.94, 3.41], [8.31, 0.61, 8.19], [6.62, 3.95, 8.0], [10.3, 10.63, 9.65], [5.44, 9.35, 5.21], [9.56, 4.71, 7.32], [9.33, 9.19, 6.78], [4.63, 8.17, 3.08], [10.71, 2.49, 9.49], [9.04, 6.7, 5.06], [7.29, 6.88, 7.51], [6.82, 4.68, 5.45], [6.76, 8.61, 4.88], [10.05, 8.0, 11.35], [8.21, 8.05, 2.53], [10.72, 1.65, 3.32], [0.38, 6.95, 6.63]], "H": [[9.16, 1.18, 7.8], [10.77, 0.59, 6.49], [5.91, 11.04, 7.34], [8.18, 10.29, 11.31], [0.99, 9.73, 10.86], [7.53, 0.75, 7.46], [6.82, 1.53, 9.45], [7.79, 0.38, 10.33], [5.85, 3.16, 7.99], [6.59, 9.62, 11.02], [1.8, 7.0, 4.25], [8.69, 0.81, 1.6]], "Si": [[10.37, 5.72, 5.95], [0.65, 9.56, 2.66], [9.05, 4.75, 2.61], [6.36, 1.15, 2.7], [8.04, 7.92, 6.13], [3.32, 7.35, 2.08], [0.61, 0.69, 0.64], [0.66, 0.83, 4.44], [4.1, 11.09, 9.39], [8.94, 10.22, 8.42], [5.59, 10.3, 2.45], [6.41, 2.56, 0.84], [3.74, 4.47, 0.76], [11.2, 2.8, 1.89], [3.1, 10.41, 4.53], [7.66, 5.7, 4.21], [6.61, 6.4, 10.88], [4.7, 1.8, 4.08], [10.95, 4.03, 8.45], [2.05, 0.42, 8.41], [5.42, 3.91, 4.5], [6.37, 7.4, 3.41], [3.95, 6.34, 6.6], [2.71, 3.04, 8.19], [1.13, 10.18, 6.94], [7.38, 4.42, 9.67], [11.15, 5.14, 10.73], [1.09, 7.95, 5.16], [4.07, 8.63, 6.43], [10.53, 9.79, 11.21], [8.23, 7.93, 0.68], [2.22, 8.91, 0.04], [7.61, 9.54, 3.43], [8.0, 3.66, 6.57], [5.79, 11.11, 5.85], [4.27, 6.57, 0.01], [5.68, 4.43, 2.09], [3.93, 10.64, 0.75], [7.71, 0.9, 4.7], [4.68, 1.3, 10.99], [2.44, 0.64, 2.01], [0.6, 3.02, 10.91], [2.57, 4.93, 2.74], [0.02, 0.72, 9.65], [2.95, 2.82, 10.55], [1.37, 3.85, 5.7], [3.38, 4.95, 4.92], [2.84, 7.43, 9.64], [9.75, 7.46, 3.52], [6.65, 7.85, 8.97], [6.13, 5.49, 7.0], [1.82, 6.1, 7.65], [2.68, 2.58, 3.36], [8.67, 5.92, 8.48], [2.99, 1.53, 6.38], [9.65, 7.75, 9.51], [8.85, 2.63, 10.14], [10.05, 10.01, 5.21], [0.31, 4.85, 3.11], [9.47, 3.74, 0.64], [9.7, 0.28, 2.56], [9.85, 3.05, 4.32], [10.92, 8.42, 7.61], [11.31, 6.93, 0.96], [4.5, 8.88, 8.7]]}}, "density": {"method": "It's an input.", "g_per_cm3": 2.53}, "pressure": {"method": "The static pressure at that density, in r²SCAN+rVV10 by our DFT code.", "known_error": "It was within 1.5 GPa of VASP's in 19 films. It depends on the quench, and isn't a prediction of a deposited film's stress.", "gpa": -1.4}, "thermal_conductivity": {"method": "Calculated by the harmonic theory of Allen and Feldman, in r²SCAN+rVV10 without spin, by our plane-wave PAW DFT code. That relaxed the cell's atoms again at its volume, to 0.003 eV/Å, and found its force constants by perturbation theory, at 500 eV and the k-point (¼, ¼, ¼). They were interpolated to 4×4×4 wavevectors. The long-ranged forces of the Born charges are left out in this cell, where the filled and empty levels at that k-point, which may be a defect's, lie within 0.5 eV, and the levels there are smeared by 0.05 eV. A mode's diffusivity sums its couplings to the others by the heat flux, and we gave that sum's delta function a Gaussian's standard deviation of 1.4 meV, which is four spacings of the lower half of the modes. The modes have Bose–Einstein statistics, and the structure is frozen at every temperature. Anharmonicity, the long free paths of sound waves, any electrons' heat and a film's interfaces are left out.", "known_error": "It failed its check, and can read far too low. For 17 films of silicon nitride, silicon and carbon at room temperature, it gave a median 0.7 of the measured value, and 0.4 to 1.0 for eight in ten. It told them apart no better than one constant does. Hydrogenated silicon came out at a third of the measured value, and a bulk diamond-like carbon at under a tenth. Three carbon films read 0.8 to 1.5 at room temperature, and 0.4 to 0.9 at 100 K.", "cautions": ["Some of these results are doubtful; see the notes after them."], "at_300_k_w_per_m_k": 0.807, "along_x_y_and_z_at_300_k_w_per_m_k": [0.788, 0.861, 0.773], "by_temperature_w_per_m_k": {"100 K": 0.386, "150 K": 0.567, "200 K": 0.683, "250 K": 0.758, "300 K": 0.807, "400 K": 0.865, "500 K": 0.896, "600 K": 0.914}, "notes_on_the_results": {"cautions": ["In this cell, halving or doubling the Gaussian changes the value at 100 K by 14%."]}}, "run_times": ["r²SCAN+rVV10 relaxation, perturbation theory and Allen–Feldman sums in our DFT code (110 atoms): 681 s on 16 vCPUs (AMD EPYC)."]}